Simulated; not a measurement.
{"formula": "LaCu2Ga", "space_group": "R-3m", "property": "plasma frequency and Fermi velocity", "method": {"name": "r²SCAN", "program": "The DFT code and BoltzTraP2 26.3.1", "known_error": "In our tests on 28 metals, its plasma frequencies missed the measured ones by 13% in the median and were mostly too high, most of all in the magnets Fe and FeSn, at 1.7 and 2.6 times the measured."}, "notes": ["BoltzTraP2 interpolated the bands from 299 irreducible k-points. The sums over the Fermi surface are at 300 K, without spin–orbit coupling. The plasma frequency is Drude's, unscreened. All electrons are taken to have one mean free path λ, which isn't calculated. Correlations that make electrons heavier are left out."], "structure": {"cell": {"a": 4.231, "c": 15.083}, "sites": [["La", "3a", 0, 0, 0], ["Cu", "6c", 0, 0, 0.1975], ["Ga", "3b", 0, 0, 0.5]], "relaxed_in": "r²SCAN", "starting_structure": "a calculated one from the Alexandria database"}, "values": {"plasma_frequency_eV": 4.81, "rms_fermi_velocity_1e5_m_per_s": 5.12, "resistivity_times_mean_free_path_1e-16_ohm_m2": 12.4, "lowest_plasma_frequency_eV": 3.56, "highest_plasma_frequency_eV": 5.33, "resistivity_times_mean_free_path_along_best_axis_1e-16_ohm_m2": 10.9, "resistivity_times_mean_free_path_along_worst_axis_1e-16_ohm_m2": 17.4}, "ground_state": {"method": "r²SCAN", "program": "dft", "energy_above_hull_meV_per_atom": 46, "magnetic_order": "none"}, "notes_on_the_results": {"notes": ["The plasma frequency is 5.33 eV in the ab plane and 3.56 along c, with a root mean square of 4.81. On their own k-mesh, these sums have 0.66 states per eV and atom at the Fermi level.", "The resistivity times λ is 10.9 × 10⁻¹⁶ Ω m² in the ab plane and 17.4 along c, with a harmonic mean of 12.4."]}, "run_times": {"this_property": ["r²SCAN single point with band energies, 3 runs (4 atoms, 675 k-points): from 10 s (bands at 133 k-points) to 16 s (bands at 320 k-points) on 4 vCPUs (AMD EPYC), summing to 38 s.", "BoltzTraP2, band interpolation and Boltzmann transport, 2 runs (4 atoms, 3 bands): 8 s (299 irreducible k-points) and 10 s (133 irreducible k-points) on 4 vCPUs (Intel Xeon).", "Together these used 3.7 vCPU-minutes."]}}